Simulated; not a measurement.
{"step": "RuO4* → RuO3* + O*", "covered_by": "H*, 12 in the cell, or 11.8 a nm²", "face": "Ru(0001)", "about": "Part of a network of reactions for the thermal atomic layer deposition of Ru on itself. The slab was cut from the crystal at rev-vdW-DF2's lattice (a = 2.711, c = 4.276 Å), and is 6.4 Å thick, with its lowest 50% of atoms held. In rev-vdW-DF2's tests of this slab with Cl, CO and an adatom, a finer k-mesh than the energies' moved an energy of adsorption by up to 0.01 eV (0.5%), a wider cell (where the site was the same) by 0.01 eV (0.6%), and more held layers by 0.07 eV (3.3%), where the percentages are of those energies' mean size.", "method": "Plane-wave PAW DFT in our DFT code. rev-vdW-DF2 made the structures and vibrations, from starts that learned potentials proposed, and r²SCAN+rVV10, optB88-vdW and RPBE are single points on those structures. optB88-vdW is close kin to rev-vdW-DF2, so their agreement shows little. RPBE has no dispersion, so it binds large fragments too weakly, to the slab and to each other. A star marks what is adsorbed. Energies are electronic, with no zero-point energy unless they say so. PET-MAD ran with D3 dispersion. The slab is Ru64, with its lowest 32 atoms held, in a cell of 1.02 nm² by 22.5 Å, with a dipole correction. Its k-mesh is 2×2 shifted for structures and 3×3 shifted for energies, which are extrapolated from a Gaussian smearing of 0.2 eV. Each energy had a search for lower electronic states. rev-vdW-DF2's also tested for a magnet, and the other methods have spin only where it found one. In a bond or a structure the slab's atoms are marked (s) and the layer's (l), and z is from the slab's highest atom under the layer alone. Atoms count as bonded within 1.22 times the sum of their covalent radii plus 0.1 Å, and hollows of different stacking aren't told apart. Wavenumbers are with the slab held still, so by the reduced mass the stretch of a bond to one of its atoms is too low, by up to about half where that atom is much the lighter. The layer is held still too, so the stretch of a heavy atom's bond to one of its light atoms can be several times too low. The layer's copies are spectators, and whatever the equation names is added to them. Every structure has that same count, which stay whole on the slab but are arranged anew, and its energy is taken against the layer alone, as its own search arranged it, which needn't be the lowest way. What is added can squeeze the spectators into the rest of a small cell, which can cost more than on a wide face at this coverage. Only a metal atom that is added, bare or in a complex, may bond to spectators, and not if one of its ligands is their like. Any other bond to one counts as another species, and so as another step. Whether such a layer would form, or last at a process's temperature, isn't tested here. Each reactant and product is at its lowest found, in a cell of its own with the whole layer. But RuO4* was sought by landing the free molecule, so a lower form may lie behind a barrier. A path may pass through such a form, and the values still count from the given one.", "the_layer_alone_in_rev-vdW-DF2": {"copies_by_their_bonds": {"H to 3 Ru": 12}}, "search": "The learned potential PET-MAD began 18 scans and 40 guesses with the bonds half made, tried tops in 64 further arrangements of the spectators, and refined the lowest. DFT tried 3 of its lowest paths, and a lower one may exist. Moves between sites, of the spectators too, are taken to be faster than the step.", "known_errors": ["Against 15 barriers of small molecules on Ru, Rh, Ir and NiAl, derived from measurements (three are those of functionals that match molecular beams, one of them RPBE), the mean absolute error was 0.41 eV (46% of the mean size) in rev-vdW-DF2, 0.50 (55%) in r²SCAN+rVV10, 0.35 (39%) in optB88-vdW and 0.16 (18%) in RPBE. On average rev-vdW-DF2 put the 7 from the gas 0.56 eV (77%) too low, the 5 splittings on the surface 0.29 eV (31%) too low and the 3 recombinations 0.28 eV (22%) too high. In rev-vdW-DF2, 29 differences between them of over 0.2 eV (0.87 on average) were 58% off, and 86% had the right sign. So rev-vdW-DF2 missed our pass mark (0.2 eV and 25%, with differences under 50% off and 85% right in sign). RPBE met it. Trends between faces are barely tested. No measured case had a halogen, a precursor or a large ligand, or was on Mo or a silicide.", "In all 26 whole reactions that were checked against tabulated enthalpies (of metal halides, carbonyls and RuO₄), all four methods put the way from the gaseous precursor to the film too far uphill, by a mean 1.6 to 1.9 eV a molecule (47% to 57% of the mean size). Their spread doesn't show this error, and how it's shared among the steps is unknown.", "That check is of clean faces. Among spectators only two values were checked, water's binding among O on Ru and CO's barrier to burning among O on Rh (with 0.44 of a layer, against the measured 0.5), and the mean absolute error was 0.18 eV (20% of the mean size) in rev-vdW-DF2, 0.33 (37%) in r²SCAN+rVV10, 0.18 (21%) in optB88-vdW and 0.27 (30%) in RPBE. These are too few for a pass.", "A lower arrangement may exist. A fragment that is no step's reactant has seldom had such a start.", "Of 161 random states and tops on covered faces, a search twice as long from another seed found one lower by over 0.1 eV for 29 (18%), by 1.12 eV at most, and only a higher one for 25. It found one for 1 of the 2 that had none.", "In 14 random cases with no spin in the narrower cells, VASP's r²SCAN+rVV10 gave the saddles' heights over their two ends within 0.008 eV of this program's on average (1.0% of their mean size), and 0.04 eV at worst."], "outcome": "The top is a saddle that was converged on DFT's forces, with a negative curvature along its mode. DFT relaxations from its two sides gave the structures before and after it. Those could stop at 0.05 eV/Å, so either may be a shelf and no true minimum.", "top_above_the_reactants_eV": {"covered": {"rev-vdW-DF2": 0.23, "r²SCAN+rVV10": 0.28, "optB88-vdW": 0.28, "RPBE": 0.32, "range": "0.09 eV, 32% of their mean size (0.05 eV without RPBE)"}, "clean": {"rev-vdW-DF2": 0.13, "r²SCAN+rVV10": 0.08, "optB88-vdW": 0.14, "RPBE": 0.22}}, "top_above_the_free_molecule_eV": {"covered": {"rev-vdW-DF2": -3.18, "r²SCAN+rVV10": -3.84, "optB88-vdW": -3.21, "RPBE": -1.34, "range": "2.50 eV, 86% of their mean size (0.66 eV without RPBE)", "signs": "agree"}, "clean": {"rev-vdW-DF2": -4.57, "r²SCAN+rVV10": -5.36, "optB88-vdW": -4.55, "RPBE": -2.63}}, "rise_of_the_top_from_the_clean_face_eV": {"rev-vdW-DF2": 1.39, "r²SCAN+rVV10": 1.52, "optB88-vdW": 1.34, "RPBE": 1.29, "range": "0.23 eV, 17% of their mean size (0.18 eV without RPBE)", "signs": "agree"}, "entrance": "PET-MAD pressed the molecule through the layer onto the slab and lifted it off in several ways, and DFT relaxed only the highest point of the lowest one or two, with the height of its centre held and springs that keep its bonds from stretching far, which can raise it. A point whose layer then moved by over 0.8 Å is passed over, so the easiest way in may be lower. It lay 2.1 Å from the slab, and at -0.82 eV against the free molecule in rev-vdW-DF2. So no clear barrier over the gas was seen, but the potential may hide one further in. In rev-vdW-DF2 it takes 1.0 eV/Å to hold it there, so it's on a steep slope, and the top lies elsewhere.", "rates": {"about": "By transition-state theory, at kT/h over the highest in free energy of the top and the two sides, with no tunnelling, diffusion or count of equivalent paths. Where two fragments meet, a constant is per site, and is to be multiplied by both coverages. The adsorbate's atoms vibrate harmonically on a rigid slab, with imaginary modes and those under 50 cm⁻¹ raised to that, which understates the entropy of what is loosely bound. They leave out the layer's own vibrations and the entropy of its arrangements. The products apart have no energy here, so no rise to them is counted.", "°C": [200, 300, 400], "forward": {"rev-vdW-DF2_zero_point_change_to_the_top_eV": -0.01, "rev-vdW-DF2_prefactor_over_the_top_at_300_°C_per_s": "2.3e+12", "log10_rate_constant_per_s": {"rev-vdW-DF2": [10.0, 10.4, 10.7], "r²SCAN+rVV10": [9.4, 9.9, 10.3], "optB88-vdW": [9.4, 9.9, 10.3], "RPBE": [9.1, 9.6, 10.1], "range": [0.9, 0.8, 0.6], "range_without_RPBE": [0.6, 0.5, 0.4]}}, "from_the_gas": {"about": "Of an ideal gas that is trapped at every collision, and then either leaves or takes this step, on 15 sites a nm². It assumes a free way to where the path begins, which may be a ready hole in the layer, so the real chance may be orders of magnitude lower.", "collisions_per_site_and_s_at_10_Pa": [6300.0, 5700.0, 5300.0], "log10_chance_per_collision_if_the_way_in_is_free": {"rev-vdW-DF2": [0.0, 0.0, 0.0], "r²SCAN+rVV10": [0.0, 0.0, 0.0], "optB88-vdW": [0.0, 0.0, 0.0], "RPBE": [0.0, 0.0, 0.0], "range": [0.0, 0.0, 0.0], "range_without_RPBE": [0.0, 0.0, 0.0]}}}, "in_rev-vdW-DF2": {"apart": {"RuO4*": "Ru to 1 Ru; O to 3 Ru (×3)"}, "along_the_path": {"before": {"eV_against_the_top_on_the_structures_mesh": -0.07, "parting_Ru1–O4_Å": 2.02, "bonded": "Ru to 3 Ru; O to 2 Ru (×2); O to 3 Ru"}, "top": {"eV_against_the_top_on_the_structures_mesh": 0.0, "parting_Ru1–O4_Å": 2.24, "bonded": "Ru to 3 Ru; O to 2 Ru (×2); O to 3 Ru"}, "after": {"eV_against_the_top_on_the_structures_mesh": -0.22, "parting_Ru1–O4_Å": 2.94, "bonded": "Ru to 3 Ru; O to 2 Ru; O to 3 Ru (×2)"}}, "at_the_top": {"bonds_to_the_slab_Å": {"Ru1–Ru(s)": [2.45, 2.68, 2.79], "O2–Ru(s)": [2.05, 2.1], "O3–Ru(s)": [2.07, 2.11, 2.31], "O4–Ru(s)": [2.02, 2.03]}, "own_bonds_Å": {"Ru1–O2": 2.0, "Ru1–O3": 2.02, "Ru1–O4": 2.24, "Ru1–O5": 1.68}, "bader_charge_e": -1.78, "bader_charges_e": {"Ru1": 1.36, "O2": -0.82, "O3": -0.87, "O4": -0.85, "O5": -0.6}, "work_function_eV": {"the_layer_alone": 5.26, "with_it": 5.72}, "wavenumbers_cm-1": "76i 102 121 147 211 218 290 335 353 364 440 464 497 504 924", "to_the_nearest_spectators_Å": ["O2–H(l) 2.48", "O2–H(l) 2.49", "O4–H(l) 2.66"], "structure_Å": "Ru1 0.00 0.00 2.07; O2 -1.96 -0.03 1.72; O3 -0.11 -1.94 1.53; O4 2.15 -0.28 1.51; O5 0.29 1.02 3.37; Ru(s) 1.20 -1.31 0.05; Ru(s) -0.17 1.12 -0.11; Ru(s) -1.56 -1.29 0.15; Ru(s) -2.81 1.00 0.09; Ru(s) -0.18 -3.66 -0.01; Ru(s) 2.54 0.99 -0.02; H(l) -2.98 -2.20 1.06; H(l) -4.35 0.21 1.03; H(l) 2.58 -2.91 1.48"}}, "notes": ["On the clean face, the saddle's mode hardly changes the reacting Ru–O distance, so it's mainly another motion, such as a turn, a slide or an approach to the slab."], "doubts": ["Some of these results are doubtful; see the notes after them."], "notes_on_the_results": {"doubts": ["On PET-MAD 7 of 56 starts of RuO4* broke up, so it may split where it reaches the slab, as most of those starts put it in a ready hole in the layer. Its state is only the lowest that stayed whole.", "In rev-vdW-DF2 3 of 5 starts of RuO4* on the clean face didn't stay as they were. The lowest of those became RuO2* + 2 O*, 0.89 eV below the given state, which may be short-lived.", "On PET-MAD 25 of 64 starts of RuO4* on the clean face broke up, so it may split as it lands. Its state is only the lowest that stayed whole.", "In RuO4* on the clean face one Ru–O bond is 2.38 Å, against another's 1.83, so that ligand has nearly left.", "In RuO4* on the clean face one Ru–O bond is 2.37 Å, against another's 1.83, so that ligand has nearly left."]}, "run_times": ["a search for a fragment's layers with the learned potential PET-MAD (88 atoms): 776 s on 16 vCPUs (AMD EPYC).", "anneals by molecular dynamics, and relaxations with a learned potential, and not DFT (76 atoms): 118 s on one shared H100.", "relaxations with a learned potential, and not DFT (76 atoms): 1 s on one shared H100.", "rev-vdW-DF2 relaxation of a slab in our DFT code, 4 runs (76 atoms): 24 to 34 s each on 16 vCPUs (AMD EPYC).", "rev-vdW-DF2 single point on a slab in our DFT code, with a search for lower electronic states, 3 runs (76 to 81 atoms): 17 to 269 s each on 16 vCPUs (AMD EPYC).", "a search for a fragment's poses with the learned potential PET-MAD (69 atoms): 310 s on 16 vCPUs (AMD EPYC).", "a search for a step's saddles with the learned potential PET-MAD, 2 runs (69 to 81 atoms): 649 to 763 s each on 16 vCPUs (AMD EPYC).", "a search for a fragment's poses among spectators with the learned potential PET-MAD (81 atoms): 375 s on 16 vCPUs (AMD EPYC).", "rev-vdW-DF2 search for a saddle and its ends in our DFT code, with the learned potential PET-MAD choosing the steps (81 atoms): 381 s on 16 vCPUs (AMD EPYC).", "r²SCAN+rVV10 single point on a slab in our DFT code, with a search for lower electronic states, 2 runs (76 to 81 atoms): 101 to 168 s each on 16 vCPUs (AMD EPYC).", "optB88-vdW single point on a slab in our DFT code, with a search for lower electronic states, 2 runs (76 to 81 atoms): 32 to 35 s each on 16 vCPUs (AMD EPYC).", "RPBE single point on a slab in our DFT code, with a search for lower electronic states, 2 runs (76 to 81 atoms): 26 to 36 s each on 16 vCPUs (AMD EPYC).", "rev-vdW-DF2 force constants of an adsorbate by finite differences in our DFT code (81 atoms): 265 s on 16 vCPUs (AMD EPYC)."]}